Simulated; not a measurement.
{"formula": "Li2SrSnS4", "space_group": "I-42m", "property": "electronic permittivity and Born charges", "method": {"name": "HSE06 perturbation theory, with the ions held, on the structure from r²SCAN", "program": "dft", "known_error": "In our tests of HSE06 on 19 crystals without moments, the electronic permittivity was typically 2% from the measured one, and at worst 35% too low."}, "notes": ["The indices and the reflectance, at normal incidence, hold well below the gap and above the vibrations, and the polarisability is by Clausius and Mossotti's relation. A single permittivity is a mean over directions, and the single index and the reflectance follow from the mean electronic permittivity. The principal indices are listed lowest first, and the birefringence is their spread.", "Tensors have x along a and y in the plane of a and b, and a Born tensor is that of the atom at its site's listed position, with a row for each direction of the field.", "The structure's stability wasn't tested in HSE06.", "The values leave out spin–orbit coupling.", "The remaining notes are on the crystal's structure and ground state.", "The gap in r²SCAN is typically 20 to 30% too narrow, by our tests."], "structure": {"cell": {"a": 6.693, "c": 8.011}, "sites": [["Li", "4d", 0, 0.5, 0.25], ["Sr", "2a", 0, 0, 0], ["Sn", "2b", 0, 0, 0.5], ["S", "8i", 0.2074, 0.2074, 0.3289]], "relaxed_in": "r²SCAN", "starting_structure": "a measured one from the Crystallography Open Database"}, "values": {"electronic_permittivity": 4.54, "refractive_index": 2.13, "principal_refractive_indices": [2.118, 2.137, 2.137], "birefringence": 0.018, "reflectance_below_the_gap": 0.13, "electronic_polarisability_Å3_per_formula_unit": 23.2, "electronic_permittivity_tensor": [[4.57, 0, 0], [0, 4.57, 0], [0, 0, 4.49]], "born_charges_e": [{"site": "Li", "mean": 1.07, "tensor": [[1.26, 0.24, 0], [-0.24, 1.26, 0], [0, 0, 0.7]]}, {"site": "Sr", "mean": 2.6, "tensor": [[2.5, 0, 0], [0, 2.5, 0], [0, 0, 2.79]]}, {"site": "Sn", "mean": 3.09, "tensor": [[2.98, 0, 0], [0, 2.98, 0], [0, 0, 3.32]]}, {"site": "S", "mean": -1.96, "tensor": [[-2.0, -0.32, 0.04], [-0.32, -2.0, 0.04], [0.12, 0.12, -1.88]]}]}, "ground_state": {"method": "r²SCAN", "program": "dft", "energy_above_hull_meV_per_atom": 0, "magnetic_order": "none"}, "run_times": {"this_property": ["HSE06 single point (8 atoms, 3×3×3 k-mesh): 5 s on 16 vCPUs (AMD EPYC).", "HSE06 DFPT permittivity and Born charges with their ground state (8 atoms, 3×3×3 k-mesh, further k-points of its own for the field's response): 19 s on 16 vCPUs (AMD EPYC).", "Together these used 6.4 vCPU-minutes."]}}